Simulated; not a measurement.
{"formula": "Ba4RuIr2O10", "space_group": "Cmc2_1", "property": "surface energy and band edges", "of": {"face": "(0 1 0)", "termination": "2 O, with 2 Ba at 0.13 Å and RuIrO2 at 1.97 Å beneath it as cut"}, "method": {"name": "r²SCAN on a slab, with HSE06 for the band edges that are marked so", "program": "dft", "known_error": "Magnets with a gap are untested, and on ten faces of other crystals ionisation energies were on average 0.8 eV too low in r²SCAN and 0.4 eV off in HSE06, and up to 1.7 and 1.1 too low."}, "notes": ["The slab was started in the crystal's magnetic order, and no other was tried at the face.", "The moments are sizes, for each element's outermost atoms, however deep those lie. Each is within a sphere whose radius is about 0.4 of its atom's shortest bond, so a change in that bond at the face changes the value by that alone.", "The cut isn't flat, but goes round some atoms.", "The cut breaks 21.0 Ba–O (2.55 to 2.93 Å) bonds per nm², for the two new faces together.", "The slab's atoms weren't shaken in DFT, so any distortion that orders the orbitals at the face may have been missed. In our tests with a U on six faces whose ions have a choice of orbitals, shaking lowered two surface energies, by 12 and 23%.", "The slab is bare and stoichiometric. A learned potential (PET-OMat) chose its cut and starting positions, from which r²SCAN relaxed it, with its middle held. A reconstruction may have been missed.", "The remaining notes are on the crystal's structure and ground state.", "The ground state's band edges weren't searched for again with spin–orbit coupling, so its gap with that may be too wide. The ground state's two gaps alone don't show whether spin–orbit coupling has inverted the bands.", "With spin–orbit coupling a gap in r²SCAN is usually too narrow, unless the bands are inverted, so it needn't be nearer the real one than the gap without.", "The magnetic orders were compared without spin–orbit coupling, which is strong on Ru, and can change which is lowest.", "r²SCAN can choose the wrong magnetic order, or give one to a crystal that really has none."], "caution": "Some of these results are doubtful; see the notes after them.", "values": {"surface_energy_J_per_m2": 0.71, "ionisation_energy_eV": 2.58, "electron_affinity_eV": 2.09, "ionisation_energy_hse06_eV": 3.2, "electron_affinity_hse06_eV": 1.84, "gap_at_face_eV": 0.5, "tensile_surface_stress_averaged_over_directions_N_per_m": 0.9, "outer_atoms_move_out_from_slab_middle_A": {"O": -0.02}, "moment_within_spheres_of_topmost_atoms_μB": {"Ru": 1.1}, "their_moment_within_spheres_in_the_crystal_μB": {"Ru": 1.12}}, "structure": {"cell": {"a": 5.793, "b": 13.279, "c": 13.17}, "sites": [["Ba", "4a", 0, 0.0104, 0], ["Ba", "4a", 0, 0.2121, 0.2458], ["Ba", "4a", 0, 0.2849, 0.524], ["Ba", "4a", 0, 0.4918, 0.771], ["Ru", "4a", 0, 0.3749, 0.0347], ["Ir", "4a", 0, 0.1274, 0.736], ["Ir", "4a", 0, 0.2505, 0.8848], ["O", "4a", 0, 0.021, 0.229], ["O", "4a", 0, 0.2145, 0.0353], ["O", "4a", 0, 0.2879, 0.7337], ["O", "4a", 0, 0.4823, 0.5336], ["O", "8b", 0.2321, 0.1388, 0.8517], ["O", "8b", 0.2295, 0.3616, 0.9196], ["O", "8b", 0.2485, 0.1318, 0.6312]], "relaxed_in": "r²SCAN", "starting_structure": "a guess, made by putting other elements into another crystal's structure, and relaxing or resizing it with learned potentials", "slab": {"atoms": 102, "thickness_A": 19.9, "surface_cell": {"a": 5.79, "b": 13.17, "gamma": 90.0}}}, "ground_state": {"method": "r²SCAN", "program": "dft", "energy_above_hull_meV_per_atom": 0, "magnetic_order": "ferromagnetic", "kind_of_order_is_decided_in_this_method": false}, "notes_on_the_results": {"notes": ["Those differ slightly, which adds to the error of any difference between the runs, and can by itself fail a check.", "The values leave out spin–orbit coupling, which takes the crystal's gap from 0.50 to 0.27 eV, and can move both band edges. If it inverts the bands, the real face may have states that cross the gap.", "The remaining notes are on the crystal's structure and ground state.", "The magnetic order is undecided, since the lowest states are too close to rank with confidence.", "Without a U, the gap in r²SCAN of a compound with moments on an open d shell can be several times too narrow."]}, "run_times": {"this_property": ["The learned potential PET-OMat, first guess at the structure, which DFT may not use (34 atoms): 15 s on 4 vCPUs (Intel Xeon).", "The learned potential PET-OMat, screening and relaxations of candidate slabs, 5 runs: from 11 s (at most 96 atoms) to 12 min (at most 200 atoms, 10 faces) on 16 vCPUs, summing to 23 min.", "r²SCAN relaxation in a fixed cell, 12 runs (spin-polarised, cell with vacuum): from 94 s (34 atoms, 35 k-points, 6 steps) to 65 min (102 atoms, 15 k-points, 8 steps) on 16 vCPUs, summing to 3.0 h.", "r²SCAN relaxation in a fixed cell, 2 runs (170 atoms, 15 k-points, spin-polarised, cell with vacuum, 7 steps): 17 to 23 min each on 32 vCPUs (Intel Xeon).", "r²SCAN single point, 25 runs (spin-polarised): from 58 s (34 atoms, 60 k-points) to 32 min (68 atoms, 80 k-points, cell with vacuum) on 16 vCPUs, summing to 3.8 h.", "r²SCAN single point, 4 runs (170 atoms, 32 k-points, spin-polarised, cell with vacuum): 25 to 44 min each on 32 vCPUs (Intel Xeon), summing to 2.3 h.", "r²SCAN single point with band energies, 3 runs (spin-polarised): from 47 s (34 atoms, 24 k-points, bands at 1 k-point) to 12 min (102 atoms, 15 k-points, bands at 18 k-points, cell with vacuum) on 16 vCPUs (Intel Xeon), summing to 14 min.", "r²SCAN single point with band energies (170 atoms, 32 k-points, bands at 17 k-points, spin-polarised, cell with vacuum): 33 min on 32 vCPUs (Intel Xeon).", "HSE06 single point with band energies (34 atoms, 24 k-points, bands at 4 k-points, spin-polarised): 3.8 min on 32 vCPUs (Intel Xeon).", "HSE06 single point, 3 runs (spin-polarised, cell with vacuum): from 6.6 min (68 atoms, 6 k-points) to 11 min (34 atoms, 12 k-points) on 16 vCPUs, summing to 25 min.", "HSE06 single point, 2 runs (102 atoms, 6 k-points, spin-polarised, cell with vacuum): 24 to 28 min each on 32 vCPUs (Intel Xeon).", "r²SCAN single point (170 atoms, 8 k-points, spin-polarised, cell with vacuum): 63 min on 32 vCPUs (Intel Xeon).", "Together these used 300 vCPU-hours.", "These runs were for 5 cuts of its faces together."]}}